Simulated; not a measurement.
{"step": "H2* + F* → HF* + H*", "face": "IrAl(110)", "about": "Part of a network of reactions for the thermal atomic layer deposition of IrAl on itself. The slab was cut from the crystal at rev-vdW-DF2's lattice (a = 3.006 Å), and is 6.5 Å thick, with its lowest 50% of atoms held and Al and Ir outermost. In rev-vdW-DF2 it had the lowest surface energy, by only 1 to 3%, of 8 endings of 5 low-index faces that aren't polar, each in its smallest cell, at chemical potentials midway between those of the film's equilibria with its two neighbouring solids. In rev-vdW-DF2's tests of this slab with Cl, CO and an adatom, a finer k-mesh than the energies' moved an energy of adsorption by up to 0.04 eV (2.2%), a wider cell (where the site was the same) by 0.02 eV (1.0%), and more held layers by 0.08 eV (4.1%), where the percentages are of those energies' mean size.", "method": "Plane-wave PAW DFT in our DFT code. rev-vdW-DF2 made the structures and vibrations, from starts that learned potentials proposed, and r²SCAN+rVV10, optB88-vdW and RPBE are single points on those structures. optB88-vdW is close kin to rev-vdW-DF2, so their agreement shows little, and RPBE has no dispersion, so it binds large fragments too weakly. A star marks what is adsorbed. Each fragment is alone in its cell on a clean face, where a film that grows is crowded and rough. Energies are electronic, with no zero-point energy unless they say so. The slab is Al32Ir32, with its lowest 32 atoms held, in a cell of 1.02 nm² by 22.5 Å, with a dipole correction. Its k-mesh is 2×2 shifted for structures and 3×3 for energies, which are extrapolated from a Gaussian smearing of 0.2 eV. Each energy had a search for lower electronic states. rev-vdW-DF2's also tested for a magnet, and the other methods have spin only where it found one. Wavenumbers are with the slab held still, so by the reduced mass the stretch of a bond to one of its atoms is too low, by up to about half where that atom is much the lighter. Reactants and products are each at their lowest found, and apart, from runs that aren't among those timed here. For a metal complex that any cycle doses, a whole silane, H2, O2, O3 and N2O, that is only among the forms in which it lands from the gas. Atoms count as bonded within 1.22 times the sum of their covalent radii plus 0.1 Å, and hollows of different stacking aren't told apart.", "search": "The learned potential PET-MAD began 36 scans and 80 guesses with the bonds half made, and refined the lowest. Another learned potential climbed from 32 copies of the lowest tops. DFT tried 1 of the lowest paths, and a lower one may exist. Moves between sites and conformers are taken to be faster than the step. One calculator jumped between all these structures, which is the likely cause of any warning on its trajectory's energy.", "known_errors": ["Against 15 barriers of small molecules on Ru, Rh, Ir and NiAl, derived from measurements (three are those of functionals that match molecular beams, one of them RPBE), the mean absolute error was 0.41 eV (46% of the mean size) in rev-vdW-DF2, 0.50 (55%) in r²SCAN+rVV10, 0.35 (39%) in optB88-vdW and 0.16 (18%) in RPBE. On average rev-vdW-DF2 put the 7 from the gas 0.56 eV (77%) too low, the 5 splittings on the surface 0.29 eV (31%) too low and the 3 recombinations 0.28 eV (22%) too high. In rev-vdW-DF2, 29 differences between them of over 0.2 eV (0.87 on average) were 58% off, and 86% had the right sign. So rev-vdW-DF2 missed our pass mark (0.2 eV and 25%, with differences under 50% off and 85% right in sign). RPBE met it. Trends between faces are barely tested. No measured case had a halogen, a precursor or a large ligand, or was on Mo or a silicide.", "A random 162 steps were searched again on PET-MAD alone, about three times as hard and from another seed. In rev-vdW-DF2 its top was over 0.1 eV lower (about 14% of a typical barrier) in 24, and that much higher in 11. Only 10 of the lower ones were converged saddles that lead to the products, and those were at most 0.5 eV lower.", "As a test of the program alone, VASP made r²SCAN+rVV10 single points on the same structures for 1099 steps of smaller fragments without spin. Its barriers differed from our DFT code's by a mean 0.004 eV (0.6% of their mean size), and by at most 0.03."], "outcome": "On the lowest proposed path DFT couldn't converge this step's saddle, so the barrier is only an estimate, which may be too high or too low. The top is no stationary point: DFT relaxed it with its reacting coordinates held where PET-MAD's path was highest, and with springs on any other bond within the adsorbate that was about to part. ", "reaction_energy_eV": {"rev-vdW-DF2": -0.22, "r²SCAN+rVV10": -0.4, "optB88-vdW": -0.01, "RPBE": -0.1, "range": "0.39 eV, 214% of their mean size (0.39 eV without RPBE)", "signs": "too near zero to tell"}, "in_rev-vdW-DF2": {"apart": {"H2*": "no bond to the slab", "F*": "F to 1 Al", "HF*": "F to 1 Al", "H*": "H to 1 Ir"}, "at_the_top": {"bonds_to_the_slab_Å": {"H2–Ir(s)": [1.65], "F3–Al(s)": [2.36]}, "own_bonds_Å": {"H1–F3": 0.94}, "bader_charge_e": -0.27, "bader_charges_e": {"H1": 0.7, "H2": -0.2, "F3": -0.77}, "work_function_eV": {"clean": 5.22, "with_it": 4.92}, "d_band_centre_of_the_bonded_atoms_when_clean_eV": -1.69, "largest_move_of_a_slab_atom_Å": 0.13, "wavenumbers_cm-1": "186i 26i 79 108 339 421 532 1903 3721", "structure_Å": "H1 0.00 0.00 2.54; H2 -1.49 -0.50 1.39; F3 0.89 -0.23 2.34; Ir(s) -2.08 -0.26 -0.13; Al(s) 0.55 -0.29 0.00"}}, "notes": ["In rev-vdW-DF2, r²SCAN+rVV10 the top lies below the reactants or the products, so the barrier is only the rise to the higher of those."], "run_times": ["a search for a fragment's poses with the learned potential PET-MAD (66 atoms): 129 s on 16 vCPUs (AMD EPYC).", "a search for a step's saddles with the learned potential PET-MAD (67 atoms): 2,269 s on 16 vCPUs (AMD EPYC).", "rev-vdW-DF2 search for a saddle and its ends in our DFT code, with the learned potential PET-MAD choosing the steps (67 atoms): 2,130 s on 16 vCPUs (AMD EPYC).", "rev-vdW-DF2 relaxation of a slab in our DFT code (64 atoms): 18 s on 16 vCPUs (AMD EPYC).", "rev-vdW-DF2 single point on a slab in our DFT code, with a search for lower electronic states, 3 runs (64 to 67 atoms): 18 to 267 s each on 16 vCPUs (AMD EPYC, Intel Xeon).", "r²SCAN+rVV10 single point on a slab in our DFT code, with a search for lower electronic states, 2 runs (64 to 67 atoms): 67 to 88 s each on 16 vCPUs (AMD EPYC).", "optB88-vdW single point on a slab in our DFT code, with a search for lower electronic states, 2 runs (64 to 67 atoms): 24 to 30 s each on 16 vCPUs (AMD EPYC).", "RPBE single point on a slab in our DFT code, with a search for lower electronic states, 2 runs (64 to 67 atoms): 18 to 112 s each on 16 vCPUs (AMD EPYC, Intel Xeon).", "searches for saddles and their ends with a learned potential, and not DFT (67 atoms): 10 s on one shared H100.", "rev-vdW-DF2 force constants of an adsorbate by finite differences in our DFT code (67 atoms): 144 s on 16 vCPUs (AMD EPYC)."]}